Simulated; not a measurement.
{"formula": "RbPt2Se3", "space_group": "R-3m", "property": "dielectric response", "method": {"name": "r²SCAN perturbation theory for the field, and r²SCAN+rVV10 finite displacements for the vibrations, at 0 K", "program": "dft", "known_error": "In our tests against measurements, in r²SCAN, electronic permittivities over 5, in transition metals' compounds, were typically 16% too high (12 crystals), and static ones under 20 in those compounds were 13% off (10, mostly measured at room temperature)."}, "notes": ["In our tests on crystals that have gaps under 1.5 eV and no Pb or Bi, the electronic permittivity was up to 40% off.", "The indices and the reflectance, at normal incidence, hold well below the gap and above the vibrations, and the polarisability is by Clausius and Mossotti's relation. A single permittivity is a mean over directions, and the single index and the reflectance follow from the mean electronic permittivity. The principal indices are listed lowest first, and the birefringence is their spread.", "Tensors have x along a and y in the plane of a and b, and a Born tensor is that of the atom at its site's listed position, with a row for each direction of the field. An element's sites are numbered in the structure's order.", "The listed frequencies are harmonic, at Γ and transverse, with each degenerate set given once. Stability away from Γ wasn't calculated.", "The values leave out spin–orbit coupling.", "The remaining notes are on the crystal's structure and ground state.", "The gap in r²SCAN+rVV10 is typically 20 to 30% too narrow, by our tests.", "With spin–orbit coupling a gap in r²SCAN+rVV10 is usually too narrow, so it needn't be nearer the real one than the gap without."], "caution": "Some of these results are doubtful; see the notes after them.", "values": {"static_permittivity": 10.5, "electronic_permittivity": 8.64, "ionic_permittivity": 1.86, "refractive_index": 2.94, "principal_refractive_indices": [2.096, 3.282, 3.282], "birefringence": 1.186, "reflectance_below_the_gap": 0.242, "electronic_polarisability_Å3_per_formula_unit": 27.0, "static_permittivity_tensor": [[12.9, 0, 0], [0, 12.9, 0], [0, 0, 5.77]], "electronic_permittivity_tensor": [[10.8, 0, 0], [0, 10.8, 0], [0, 0, 4.39]], "born_charges_e": [{"site": "Rb", "mean": 1.32, "tensor": [[1.13, 0, 0], [0, 1.13, 0], [0, 0, 1.72]]}, {"site": "Pt1", "mean": 1.68, "tensor": [[2.66, 0, 0], [0, 2.66, 0], [0, 0, -0.3]]}, {"site": "Pt2", "mean": 0.26, "tensor": [[1.34, 0, 0], [0, -0.31, -0.87], [0, -0.69, -0.26]]}, {"site": "Se", "mean": -0.85, "tensor": [[-1.2, 0.21, -0.05], [0.21, -0.96, 0.03], [0.1, -0.06, -0.39]]}], "infrared_active_frequencies_cm-1": [44, 78, 79, 93, 105, 124, 157, 202, 218, 224, 226, 228], "permittivity_that_each_adds": [0.81, 0.18, 0.17, 0.13, 0.22, 0.05, 0.0, 0.01, 0.01, 0.0, 0.07, 0.21], "other_optical_frequencies_cm-1": [63, 90, 97, 168, 182, 183, 200, 211, 213, 221], "highest_polar_longitudinal_frequency_cm-1": 232}, "structure": {"cell": {"a": 7.387, "c": 19.98}, "sites": [["Rb", "6c", 0, 0, 0.1999], ["Pt", "3a", 0, 0, 0], ["Pt", "9e", 0.5, 0, 0], ["Se", "18h", 0.1626, 0.8374, 0.6038]], "relaxed_in": "r²SCAN+rVV10", "starting_structure": "a calculated one from the Materials Project"}, "ground_state": {"method": "r²SCAN+rVV10", "program": "dft", "energy_above_hull_meV_per_atom": 0, "magnetic_order": "none"}, "notes_on_the_results": {"notes": ["The least direct gap is only 1.12 eV in r²SCAN+rVV10, whose gaps are usually too narrow, so the electronic permittivity and the figures that grow with it may be too large. In our tests r²SCAN's ε∞ was 7% above measurement in GaAs, but 29% in Cu₂O, whose band edge has d states.", "Of the 1.86 that the ions add to the mean permittivity, 0.81 comes from the vibration at 44 cm⁻¹ (kinetic energy 64% Rb, 25% Pt and 12% Se), 0.22 from that at 105 cm⁻¹ (52% Rb, 36% Pt and 12% Se) and 0.21 from that at 228 cm⁻¹ (60% Se and 40% Pt). The polar vibrations' mean frequency, weighted by what each adds and taken over inverse squares, is 60 cm⁻¹.", "The lowest optical vibration's kinetic energy is 64% Rb, 25% Pt and 12% Se, and the highest one's 60% Se and 40% Pt.", "The structure's symmetry forbids piezoelectricity."]}, "run_times": {"this_property": ["r²SCAN+rVV10 finite-difference Γ-point phonons with their ground state (12 atoms, 108 k-points): 91 s on 16 vCPUs (AMD EPYC).", "r²SCAN DFPT permittivity and Born charges with their ground state (12 atoms, 108 k-points, further k-points of its own for the field's response): 44 s on 16 vCPUs (AMD EPYC).", "Together these used 36 vCPU-minutes."]}}